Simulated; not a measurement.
{"title": "A matched pair for the selective deposition of Ru: Ru(PhEt)(Et-chd), with SiMe₂(NMe₂)₂ as the inhibitor, on Ru(0001) and on SiO₂", "precursor": "Ru(PhEt)(Et-chd) [(1-ethyl-1,4-cyclohexadiene)(ethylbenzene)ruthenium]", "inhibitor": "SiMe₂(NMe₂)₂ [bis(dimethylamino)dimethylsilane]", "co-reactant": "H₂ [hydrogen]", "series": ["Selective deposition: each precursor, after SiMe₂(NMe₂)₂ [bis(dimethylamino)dimethylsilane], on two surfaces. The first is bare Ru(0001), and the second is amorphous SiO₂ with 4.1 OH per nm²", "Selective deposition: Ru(PhEt)(Et-chd) [(1-ethyl-1,4-cyclohexadiene)(ethylbenzene)ruthenium], after each inhibitor, on two surfaces. The first is bare Ru(0001), and the second is amorphous SiO₂ with 4.1 OH per nm²"], "method": "Plane-wave PAW DFT, on periodic slabs. Learned potentials quenched any glass and proposed the poses and paths, and r²SCAN+rVV10 refined the lowest, so it gives the structures, bond lengths and charges. The other functionals' energies are single points on those structures, with hybrids only where the slab has a gap. A lower pose or path may exist, and only a few sorts of first reaction were searched. On a layer those were up to three sorts at what is left of the surface, and one attack on the inhibitor.", "known_errors": "Such calculations failed our test of whether they predict a measured selectivity. A kinetic rule, which we fixed beforehand, turned their energies into a call of growth on one surface, on the other, or with no selectivity. It was right for 22 of 50 published cases (44%), where always saying “no selectivity” is right for 25. Of the 25 selective cases it got 6 and had 3 backwards, and it called 9 of the other 25 selective. Where all the functionals agreed it was right for 19 of 38. On 24 further cases it got 11, as does that same guess. This tests the slabs, the energies and that rule together, and says nothing of any one energy's accuracy. The simpler comparisons of rates that are given here weren't tested themselves, and neither they nor the methods' agreement should be read as a forecast of whether or where a film grows. Each surface is one small, ideal patch, which is taken to stay as it is. A rate is that of the most reactive site that was found, however scarce, so a face with few such sites can seem as reactive as one with many. Steps, grain boundaries, dirt, later reactions, the precursor's decomposition in the gas and the growth of nuclei are left out, so a ratio of first steps' rates isn't a film's selectivity. This method's transition states missed our check against measurements: r²SCAN+rVV10 put 18 of 19, mostly of small molecules on silicon and metals, lower against the gas than experiments do, and was off by 0.38 eV on average (76% of their mean size, or 3.7 decades in a rate at 250 °C), and rev-vdW-DF2 by 0.30 eV (59%). A second check judged r²SCAN+rVV10's mean errors by pass marks that we fixed beforehand. Its measurements are mostly of small molecules, and its desorptions mostly of weakly bound ones, near 200 K. The 55 free-energy barriers to desorption from metals were 22% off, mostly too high, which passes, but is no better than guessing one value for all (rev-vdW-DF2 was 30% off, mostly too low, and misses). Without Au and Ag r²SCAN+rVV10's error is 32%, which would miss. The 31 on bare oxides and graphite were 18% off, which passes (rev-vdW-DF2 was 29% off, and misses). The 20 prefactors of desorption were 1.5 decades off, mostly too high, which only just passes, but is no better than guessing one value for all. The 16 free-energy barriers to a first reaction on metals were 26% off, mostly too low, which misses (rev-vdW-DF2 was 26% off, mostly too low, and misses). The 14 free-energy barriers to a layer's decomposition on metals were 51% off, mostly too high, which misses, and is no better than guessing one value for all (rev-vdW-DF2 was 50% off, and misses). The worst was four times too high, in a perfect layer that left its fragments no free site, and 3 more layers gave no value. The 10 chances that a precursor reacts at a collision were 4.2 decades off, too high in 8, which misses, and is no better than guessing one value for all (rev-vdW-DF2 was 4.0 decades off, too high in 8, and misses). About half of those references are our estimates from the dose that saturates a face, whereas the calculation is for its best site. The 12 chances that H₂ or CH₄ reacts at a collision with a metal were 1.6 decades off, too high in 12, which passes (rev-vdW-DF2 was 1.0 decades off, too high in 10, and passes). The 43 full layers' densities were 27% off, which misses. On metals the outcome was right for 42 of 43 molecules that react on heating, and 18 of 27 that leave whole, which misses. Another 5 of its slowest cases hadn't ended. No rate was checked for a precursor of Mo, Ru or Hf, on a native oxide, or for any precursor on a layer. The SiO₂ slab isn't in its lowest form. The values here count from the slab as it was prepared, unless they say otherwise.", "definitions": "Energies are electronic ones, in eV, with no zero-point term. A binding energy, a top and a reaction energy count from the surface and the molecule apart, and are negative where they lie lower. A reaction's top is its highest saddle, or what stands in for one, and its products may lie higher still. Its barrier is that top above the whole molecule's bound state, as it's given. No barrier was searched between that state and the gas or a path's start, so the desorption barrier is taken as the binding's size. A reaction's values are those of the site where its path was followed, and its product may lie lower at another. A table of the fastest reaction's rates takes each method's own fastest at each temperature. But on a layer each reaction's way in from the gas was followed too, and gives the top where it's the harder step. A layer's loss counts from the intact layer, with any co-reactant apart. It's that of one of the better-held molecules, so a weaker one may go sooner, and the last ones later. A method that has no value for it is given r²SCAN+rVV10's in the fates. Those and the uptakes are a freshly dosed layer's, before any co-reactant. A star marks what is bound to the surface, and ·H a molecule or ligand that has taken up a hydrogen.", "rates": {"about": "Rates are by transition-state theory, from each named method's energies on r²SCAN+rVV10's structures, with a value for each temperature. The spread is the range of the methods' logarithms. rev-vdW-DF2 and optB88-vdW are close kin, so their agreement shows little. Gases are ideal, with their translation, rigid rotation, symmetry number and spin. Calculated vibrations are r²SCAN+rVV10's harmonic ones, of the whole molecule and of the surface's light atoms that it engages. A small imaginary one counts as real, and any under 50 cm⁻¹ is raised to that. Vibrations from the clean face are r²SCAN+rVV10's harmonic ones for the same sort of state without the inhibitor, so they leave out any entropy that crowding takes. Estimated vibrations come from a rule of ours, which turns a gas's rigid motions into soft vibrations and is fitted to calculated ones, so their prefactors are only typical ones. On 919 calculated states, most of them outside that fit, it misses the free energy's thermal part by 12% on average (about 13-fold in a rate at 280 °C), and by far more with bulky ligands, so it's shifted to match a like calculated state where there is one. For a bulky precursor that is bonded or reacting on an insulator's layer, that shift instead comes from fits of ours to how tightly its structure is held, made on about 4,000 calculated states. With each face left out in turn, they miss those states' thermal part by 5% on average (about threefold in a rate at 250 °C). They're less sure in the most crowded states, and at a top that is no saddle. On a conductor's layer the same fits are used, and are less sure, since they were made on insulators. They're corrected there by half of their mean miss on the clean face, for that precursor or else for others. Every site is taken to cover 0.2 nm², to match the calculated one, to ignore its neighbours and to trap each molecule that strikes it while it's empty. Desorption follows from that by detailed balance. “At once” marks a constant over kT/h, about 10¹³ s⁻¹, where this theory fails and no spread is given. A reaction's rate is how fast an unreacted site is converted for good, if that were its only reaction. A product can fall back until its by-product leaves, or until a further step uses it up, which is assumed to take a second. Only the time that a site spends unreacted is counted, so a rate can exceed that step's. A layer's group that leaves as a molecule counts as lost only once it's in the gas. An H atom that splits off an arriving molecule on a metal is assumed not to return. The rate includes the wait for a molecule, so it can't exceed the collisions, and methods that all reach that limit may still differ on the barrier. Tunnelling, other conformers and a weakly bound molecule's free gliding are left out, so the spread isn't the whole error. These are single steps on an ideal face, and not rates of growth.", "celsius": [150, 250, 350], "pressures_Pa": {"precursor": 10, "inhibitor": 100, "co-reactant": 100}}, "surfaces": {"Ru(0001)": {"is": "bare Ru(0001)", "work_function_eV": {"r²SCAN+rVV10": 5.15}}, "SiO₂": {"is": "amorphous SiO₂ with 4.1 OH per nm²", "note": "This is one patch of 1.5 nm² of one glass, whose sites differ from each other and from other patches'. It has strained small rings, and hollows about 5 Å deep.", "its_form_here": "These are the values of another form of the surface, 0.02 eV below the prepared one in r²SCAN+rVV10, to which it relaxed once a molecule was taken off.", "slab's_band_edges_from_the_vacuum_eV": {"r²SCAN+rVV10": {"highest_filled": -7.92, "lowest_empty": -1.73}, "HSE06-D3(BJ)": {"highest_filled": -8.86, "lowest_empty": -1.54}}}}, "precursor_on_the_clean_surfaces": {"Ru(0001)": {"cell": "1.01 nm², 64 atoms before the gas, 3×3 k-points and 510 eV", "doubts": ["Some of these results are doubtful; see the notes after them."], "whole_molecule": {"shortest_distances_Å": {"its Ru to the face's Ru": 2.38, "its C to the face's Ru": 2.14}, "its_most_stretched_bond": "Ru–C, by 91%", "bader_charge_of_the_bound_molecule_e": -0.54, "binding_energy_eV": {"r²SCAN+rVV10": -3.4, "rev-vdW-DF2": -2.82, "optB88-vdW": -2.79, "spread": "0.61 eV (18%)"}, "vibrations": "calculated", "desorption": {"log10_prefactor_per_second_at_250_C": 18.6, "log10_rate_constant_per_second": {"r²SCAN+rVV10": [-23.3, -15.2, -9.8], "rev-vdW-DF2": [-16.3, -9.6, -5.1], "optB88-vdW": [-16.0, -9.3, -4.9], "spread": [7.3, 5.9, 4.9]}}}, "fastest_reaction_by_r²SCAN+rVV10_at_250_C": {"equation": "Ru(PhEt)(Et-chd) → Ru(PhEt)* + Et-chd*", "doubts": ["Some of these results are doubtful; see the notes after them."], "sort": "scission of its Ru–Et-chd bond", "lengths_at_its_top_Å": {"Ru–C, parting": 2.86}, "bader_charge_of_the_gas's_atoms_at_its_end_e": -0.43, "reaction_energy_eV": {"r²SCAN+rVV10": -4.92, "rev-vdW-DF2": -4.2, "optB88-vdW": -4.24, "spread": "0.72 eV (15%)"}, "vibrations": "calculated", "log10_prefactor_per_second_at_250_C": 14.5, "notes_on_the_results": {"doubts": ["Its saddle is that of one stage of the reaction, and wasn't joined to the reactants and the product, so a higher one may lie on the way.", "On its path the molecule comes near its periodic image, so the values include that contact."]}}, "notes_on_the_results": {"doubts": ["The bound molecule comes within 2.3 Å of its periodic image, so its energy includes that contact.", "The bound molecule has a bond far longer than in the gas (Ru–C, by 91%), so it's only loosely called whole. Its binding, and the barriers that count from it, are those of a molecule that has already opened or partly come apart."]}}}, "inhibitor_on_the_clean_surfaces": {"Ru(0001)": {"cell": "1.01 nm², 64 atoms before the gas, 3×3 k-points and 510 eV", "whole_molecule": {"shortest_distances_Å": {"its N to the face's Ru": 2.3}, "its_most_stretched_bond": "Si–N, by 4%", "bader_charge_of_the_bound_molecule_e": 0.05, "binding_energy_eV": {"r²SCAN+rVV10": -2.08, "rev-vdW-DF2": -1.63, "optB88-vdW": -1.66, "spread": "0.45 eV (22%)"}, "vibrations": "calculated", "desorption": {"log10_prefactor_per_second_at_250_C": 20.5, "log10_rate_constant_per_second": {"r²SCAN+rVV10": [-3.6, 1.0, 4.1], "rev-vdW-DF2": [1.7, 5.3, 7.8], "optB88-vdW": [1.4, 5.0, 7.5], "spread": [5.3, 4.3, 3.7]}}}, "fastest_reaction_by_r²SCAN+rVV10_at_250_C": {"equation": "SiMe₂(NMe₂)₂ → C₆H₁₇N₂Si* + H*, by C–H scission", "doubts": ["Some of these results are doubtful; see the notes after them."], "sort": "scission of one of its C–H bonds", "lengths_at_its_top_Å": {"C–H, parting": 1.42}, "bader_charge_of_the_gas's_atoms_at_its_end_e": -0.55, "reaction_energy_eV": {"r²SCAN+rVV10": -2.75, "rev-vdW-DF2": -2.23, "optB88-vdW": -2.15, "spread": "0.60 eV (22%)"}, "vibrations": "calculated", "log10_prefactor_per_second_at_250_C": 12.3, "notes_on_the_results": {"doubts": ["Its reaction energy is that of a lower form of the product, to which no way was calculated."]}}, "other_reactions": [{"equation": "SiMe₂(NMe₂)₂ → SiMe₂(NMe₂)* + NMe₂*", "r²SCAN+rVV10": {"reaction_energy_eV": -2.41}, "notes_on_the_results": {"doubts": ["At 250 °C its product mostly falls back."]}}]}, "SiO₂": {"cell": "1.45 nm², 101 atoms before the gas, 1×1 k-points and 540 eV", "whole_molecule": {"shortest_distances_Å": {"its N to the face's H": 1.6}, "bader_charge_of_the_bound_molecule_e": 0.17, "binding_energy_eV": {"r²SCAN+rVV10": -1.3, "rev-vdW-DF2": -1.23, "optB88-vdW": -1.45, "HSE06-D3(BJ)": -1.28, "ωB97M-V": -1.21, "spread": "0.24 eV (18%)"}, "vibrations": "calculated", "desorption": {"log10_prefactor_per_second_at_250_C": 20.2, "log10_rate_constant_per_second": {"r²SCAN+rVV10": [5.7, 8.5, 10.3], "rev-vdW-DF2": [6.5, 9.1, 10.9], "optB88-vdW": [3.9, 7.0, 9.1], "HSE06-D3(BJ)": [5.9, 8.6, 10.4], "ωB97M-V": [6.7, 9.3, 11.0], "spread": [2.8, 2.3, 1.9]}}}, "fastest_reaction_by_r²SCAN+rVV10_at_250_C": {"equation": "O–H* + SiMe₂(NMe₂)₂ → O–SiMe₂(NMe₂)* + HNMe₂", "sort": "exchange of its NMe₂ with the face's O–H", "lengths_at_its_top_Å": {"O–H, parting": 1.95, "H–N, forming": 1.02, "Si–O, forming": 2.2}, "desorption_barrier_of_the_by_product_eV": {"r²SCAN+rVV10": 0.41, "rev-vdW-DF2": 0.37, "optB88-vdW": 0.54, "HSE06-D3(BJ)": 0.41, "ωB97M-V": 0.45, "spread": "0.17 eV (41%)"}, "vibrations": "calculated", "log10_prefactor_per_second_at_250_C": 11.3}}}, "inhibitor_layers": {"Ru(0001)": {"form": "a layer of SiC₆H₁₇N₂ from SiMe₂(NMe₂)₂, held by C–Ru and N–Ru bonds (SiMe₂(NMe₂)₂ → SiC₆H₁₇N₂* + ½ H₂)", "molecules_in_the_cell": 3, "molecules_per_nm2": 1.9, "height_Å": 5.5, "bonds_to_the_face": {"C–Ru": {"for_each_molecule": 1.7, "mean_Å": 2.22}, "N–Ru": {"for_each_molecule": 1.3, "mean_Å": 2.29}}, "share_of_the_face_hidden_from_above": 0.93, "widest_opening_from_above_Å": 1.3, "widest_opening_with_one_missing_Å": 5.4, "energy_of_adding_the_first_eV": {"r²SCAN+rVV10": -2.2, "rev-vdW-DF2": -1.79, "optB88-vdW": -1.77, "spread": "0.43 eV (20%)"}, "loss_by_heat": {"equation": "C₆H₁₇N₂Si* → CH₂* + C₅H₁₅N₂Si*", "doubts": ["Only the scission of one of each molecule's Si–C bonds was searched. Its other bonds may part far sooner.", "Some of these results are doubtful; see the notes after them."], "reaction_energy_eV": {"r²SCAN+rVV10": -0.59, "rev-vdW-DF2": -0.53, "optB88-vdW": -0.32, "spread": "0.27 eV (46%)"}, "vibrations": "calculated and estimated", "log10_rate_of_crossing_its_top_per_molecule_per_second": {"r²SCAN+rVV10": [10.8, 11.1, 11.4], "rev-vdW-DF2": [10.8, 11.2, 11.4], "optB88-vdW": [8.9, 9.6, 10.1], "spread": [1.9, 1.6, 1.3]}, "notes_on_the_results": {"doubts": ["By r²SCAN+rVV10 at 250 °C its product mostly falls back, so its rate of crossing is an upper limit on its decomposing by this path.", "In C₆H₁₇N₂Si* → CH₂* + C₅H₁₅N₂Si* nothing was followed to the gas. Its products were reached by no joined path, and may still lie far above their lowest places. So the molecule may decompose nearly as fast as it crosses that top.", "Its reaction energy is that of a lower form of the product, to which no way was calculated."]}}, "loss_by_H₂": {"equation": "C₆H₁₇N₂Si* + H₂ → SiMe₂(NMe₂)₂ + H*", "doubts": ["Some of these results are doubtful; see the notes after them."], "reaction_energy_with_the_by_product_in_the_gas_eV": {"r²SCAN+rVV10": 0.63, "rev-vdW-DF2": 0.38, "optB88-vdW": 0.56, "spread": "0.25 eV (40%)"}, "vibrations": "calculated", "log10_rate_per_molecule_per_second": {"r²SCAN+rVV10": [0.7, 1.6, 2.1], "rev-vdW-DF2": [0.1, 0.9, 1.4], "optB88-vdW": [-0.5, 0.5, 1.1], "spread": [1.2, 1.1, 1.0]}, "notes_on_the_results": {"doubts": ["The layer is crowded, in that its weakest molecule gains 1.4 eV less than a lone one in r²SCAN+rVV10. Any one molecule's loss can relieve that, so a fast loss may only thin the layer."]}}}, "SiO₂": {"form": "a layer of SiC₄H₁₂N from SiMe₂(NMe₂)₂, held by Si–O bonds, in place of some of the face's H (SiMe₂(NMe₂)₂ + H* → SiC₄H₁₂N* + C₂H₇N)", "molecules_in_the_cell": 3, "molecules_per_nm2": 2.1, "height_Å": 3.8, "bonds_to_the_face": {"Si–O": {"for_each_molecule": 1.0, "mean_Å": 1.68}}, "share_of_the_face_hidden_from_above": 0.74, "widest_opening_from_above_Å": 4.0, "widest_opening_with_one_missing_Å": 6.1, "face's_protons_left_in_the_cell": {"O–H": 3}, "energy_of_adding_the_first_eV": {"r²SCAN+rVV10": -1.47, "rev-vdW-DF2": -1.4, "optB88-vdW": -1.56, "HSE06-D3(BJ)": -1.49, "ωB97M-V": -1.41, "spread": "0.16 eV (11%)"}, "loss_by_heat": {"equation": "C₄H₁₂NOSi* + H* → C₄H₁₃NOSi", "doubts": ["Some of these results are doubtful; see the notes after them."], "reaction_energy_with_the_by_product_in_the_gas_eV": {"r²SCAN+rVV10": 2.52, "rev-vdW-DF2": 2.26, "optB88-vdW": 2.59, "HSE06-D3(BJ)": 2.54, "ωB97M-V": 2.56, "spread": "0.33 eV (13%)"}, "vibrations": "calculated", "log10_rate_per_molecule_per_second": {"r²SCAN+rVV10": [-11.2, -6.6, -3.4], "rev-vdW-DF2": [-9.2, -4.9, -2.0], "optB88-vdW": [-10.5, -5.7, -2.6], "HSE06-D3(BJ)": [-10.9, -6.3, -3.2], "ωB97M-V": [-10.9, -6.3, -3.2], "spread": [2.0, 1.7, 1.4]}, "notes_on_the_results": {"doubts": ["Another proposed path, which might be lower, came to nothing in DFT.", "A path with a saddle 0.22 eV lower was passed over, for its poorer product or its other stages.", "The layer is crowded, in that its weakest molecule gains 0.5 eV less than a lone one in r²SCAN+rVV10. Any one molecule's loss can relieve that, so a fast loss may only thin the layer."]}}, "loss_by_H₂": {"equation": "C₄H₁₂NSi* + H₂ → C₄H₁₃NSi + H*", "doubts": ["Some of these results are doubtful; see the notes after them."], "reaction_energy_with_the_by_product_in_the_gas_eV": {"r²SCAN+rVV10": 1.38, "rev-vdW-DF2": 1.21, "optB88-vdW": 1.52, "HSE06-D3(BJ)": 1.34, "ωB97M-V": 1.49, "spread": "0.31 eV (22%)"}, "vibrations": "calculated", "log10_rate_per_molecule_per_second": {"r²SCAN+rVV10": [-27.7, -21.8, -17.7], "rev-vdW-DF2": [-26.4, -20.7, -16.8], "optB88-vdW": [-27.9, -21.9, -17.8], "HSE06-D3(BJ)": [-27.3, -21.4, -17.4], "ωB97M-V": [-30.0, -23.6, -19.2], "spread": [3.6, 2.9, 2.4]}, "notes_on_the_results": {"doubts": ["The layer is crowded, in that its weakest molecule gains 0.5 eV less than a lone one in r²SCAN+rVV10. Any one molecule's loss can relieve that, so a fast loss may only thin the layer."]}}}}, "precursor_on_a_full_layer": {"Ru(0001)": {"note": "These take the layer as given, though r²SCAN+rVV10 doesn't show it to stay at 150 or 250 or 350 °C.", "cell": "1.57 nm², with 178 atoms in the slab and its layer, 2×2 k-points and a cutoff of 510 eV", "whole_molecule": {"shortest_distances_Å": {"its H to an inhibitor's H": 2.11}, "bader_charge_of_the_bound_molecule_e": -0.01, "binding_energy_eV": {"r²SCAN+rVV10": -0.77, "rev-vdW-DF2": -0.68, "optB88-vdW": -0.98, "spread": "0.30 eV (39%)"}, "vibrations": "estimated", "desorption": {"log10_prefactor_per_second_at_250_C": 19.1, "log10_rate_constant_per_second": {"r²SCAN+rVV10": [11.2, 12.7, "at once"], "rev-vdW-DF2": [12.3, "at once", "at once"], "optB88-vdW": [8.8, 10.8, 12.1], "spread": [3.5, null, null]}}}}, "SiO₂": {"cell": "1.45 nm², with 152 atoms in the slab and its layer, 1×1 k-points and a cutoff of 540 eV", "doubts": ["Some of these results are doubtful; see the notes after them."], "not_searched": ["The clean face's reaction O–H* + Ru(PhEt)(Et-chd) → O–Ru(Et-chd)(PhEt·H)* wasn't searched here."], "whole_molecule": {"shortest_distances_Å": {"its H to the face's O": 2.32}, "height_of_its_Ru_above_the_undisturbed_layer's_highest_heavy_atom_Å": 1.1, "bader_charge_of_the_bound_molecule_e": 0.0, "binding_energy_eV": {"r²SCAN+rVV10": -0.86, "rev-vdW-DF2": -0.79, "optB88-vdW": -1.21, "HSE06-D3(BJ)": -0.93, "spread": "0.42 eV (49%)"}, "vibrations": "estimated", "desorption": {"log10_prefactor_per_second_at_250_C": 19.1, "log10_rate_constant_per_second": {"r²SCAN+rVV10": [10.2, 11.9, 13.0], "rev-vdW-DF2": [11.0, 12.6, "at once"], "optB88-vdW": [6.0, 8.5, 10.2], "HSE06-D3(BJ)": [9.3, 11.2, 12.5], "spread": [5.0, 4.1, null]}}}, "notes_on_the_results": {"doubts": ["D3's coefficients for Ru switch near these structures, by a step of about 0.11 eV for each such atom, so HSE06-D3(BJ)'s values are less sure."]}}}, "precursor_on_a_layer_with_one_molecule_missing": {"Ru(0001)": {"note": "These take the layer as given, though r²SCAN+rVV10 doesn't show it to stay at 150 or 250 or 350 °C.", "cell": "1.57 nm², with 152 atoms in the slab and its layer, 2×2 k-points and a cutoff of 510 eV", "not_searched": ["No further reaction was searched, since in the learned potential the precursor reacts freely with the face itself."], "whole_molecule": {"shortest_distances_Å": {"its C to the face's Ru": 2.2}, "height_of_its_Ru_above_the_undisturbed_layer's_highest_heavy_atom_Å": -0.7, "bader_charge_of_the_bound_molecule_e": -0.63, "binding_energy_eV": {"r²SCAN+rVV10": -1.6, "rev-vdW-DF2": -1.2, "optB88-vdW": -1.29, "spread": "0.40 eV (25%)"}, "vibrations": "estimated", "desorption": {"log10_prefactor_per_second_at_250_C": 20.2, "log10_rate_constant_per_second": {"r²SCAN+rVV10": [1.9, 5.4, 7.8], "rev-vdW-DF2": [6.6, 9.2, 10.9], "optB88-vdW": [5.6, 8.4, 10.3], "spread": [4.7, 3.8, 3.1]}}}, "fastest_reaction_by_r²SCAN+rVV10_at_250_C": {"equation": "Ru(PhEt)(Et-chd) → Ru(PhEt)* + Et-chd*", "sort": "scission of its Ru–Et-chd bond", "lengths_at_its_top_Å": {"Ru–C, parting": 2.24}, "reaction_energy_eV": {"r²SCAN+rVV10": -1.73, "rev-vdW-DF2": -1.33, "optB88-vdW": -1.69, "spread": "0.40 eV (23%)"}, "vibrations": "estimated", "log10_prefactor_per_second_at_250_C": 12.4}}, "SiO₂": {"cell": "1.45 nm², with 135 atoms in the slab and its layer, 1×1 k-points and a cutoff of 540 eV", "not_searched": ["The clean face's reaction O–H* + Ru(PhEt)(Et-chd) → O–Ru(Et-chd)(PhEt·H)* wasn't searched here."], "whole_molecule": {"shortest_distances_Å": {"its H to the face's Si": 2.98}, "height_of_its_Ru_above_the_undisturbed_layer's_highest_heavy_atom_Å": 0.3, "bader_charge_of_the_bound_molecule_e": 0.02, "binding_energy_eV": {"r²SCAN+rVV10": -1.04, "rev-vdW-DF2": -0.96, "optB88-vdW": -1.42, "HSE06-D3(BJ)": -1.13, "spread": "0.46 eV (44%)"}, "vibrations": "estimated", "desorption": {"log10_prefactor_per_second_at_250_C": 19.1, "log10_rate_constant_per_second": {"r²SCAN+rVV10": [8.0, 10.1, 11.6], "rev-vdW-DF2": [8.9, 10.9, 12.2], "optB88-vdW": [3.5, 6.5, 8.5], "HSE06-D3(BJ)": [6.9, 9.2, 10.8], "spread": [5.4, 4.4, 3.7]}}}, "fastest_reaction_by_r²SCAN+rVV10_at_250_C": {"equation": "O–H* + Ru(PhEt)(Et-chd) → O–Ru(PhEt)(Et-chd·H)*", "doubts": ["Some of these results are doubtful; see the notes after them."], "sort": "addition of the face's O–H to its Et-chd ligand and its Ru", "lengths_at_its_top_Å": {"O–H, parting": 1.33, "H–C, forming": 1.41, "Ru–O, forming": 2.35}, "reaction_energy_eV": {"r²SCAN+rVV10": -0.11, "rev-vdW-DF2": 0.14, "optB88-vdW": -0.47, "HSE06-D3(BJ)": 0.05, "spread": "0.61 eV (555%)"}, "vibrations": "estimated", "log10_prefactor_per_second_at_250_C": 13.2, "notes_on_the_results": {"doubts": ["By r²SCAN+rVV10 at 250 °C its product mostly falls back, so its rate rests on the assumed further step, and would be higher if that is quicker.", "The search met a form of the layer that lies 0.30 eV below the one that it was given, and its energies count from that."]}}, "other_reactions": [{"doubts": ["Some of these results are doubtful; see the notes after them."], "r²SCAN+rVV10": {"reaction_energy_with_the_by_product_in_the_gas_eV": 2.49}, "notes_on_the_results": {"doubts": ["Its top is a constrained structure, and no saddle.", "Its top is a structure with its bonds held at the far end of the learned potential's path, which was still rising there.", "A bond is held shorter in its top than in its product, which may raise that top.", "Its energy goes on rising from that structure to the products apart, so that isn't its highest energy, though it can be its highest free energy.", "The search met a form of the layer that lies 0.30 eV below the one that it was given, and its energies count from that.", "Other bonds changed too, or an inhibitor was pushed up, and the energies include that."]}}], "notes_on_the_results": {"doubts": ["The search met a form of the layer that lies 0.30 eV below the one that it was given, and its energies count from that."]}}}, "comparison": {"about": "These are calculated steps on ideal slabs, and no forecast of whether or where a film grows, even where the methods agree. A rule that we built on such steps called 22 of 50 published cases of selective deposition rightly (44%), where always saying “no selectivity” gets 25. What follows comes from the same states as the rates above. The precursor's uptake is how often an empty site gains it for at least a second. Where the bound molecule stays that long, every collision is assumed to count, less any that a calculated saddle before that state turns back. Otherwise it's the collisions times the chance of its likeliest reaction that leaves its central atom there. It has a range where a product can fall back or carry that atom off, or where the whole molecule, if it ignored its neighbours, would fill most sites but leaves within a second, as the further step that uses that state up takes a second or no time. Where r²SCAN+rVV10 has a by-product leave within that second, its calculated exit is the further step, and gives no range. By our own criterion the inhibitor stays where a lone molecule takes the layer's form within 100 s at 100 Pa, and then can't return to the gas within a second. A form that loses an H to a metal, or an acidic one to a bare metallic nitride's N or a metal's adsorbed O (whose hop to the metal is assumed), stays instead unless it's over 0.2 eV uphill in free energy, with that H adsorbed or gone as H₂ at 0.1 Pa, and always where we lack the H's energy. The layer is then taken to be complete, unless heat removes one of its molecules, or takes one over the top of a scission on a metal (other than a β hydrogen's), within a second, which may only thin it, and the precursor then has no rate. Nor has it where a form that wouldn't last crosses such a top, or loses one of two fragments other than H, sooner than it returns to the gas. Otherwise, where no form stays the surface is taken to be clean, though a few molecules may still break there, and where only another form does, whose layer wasn't calculated, the precursor has no rate. A layer is full by our own cut-off on what a further molecule gains, and a missing molecule's site is as it was before the inhibitor came. Further bonds, cross-links and reactions of a molecule's leftover ligands are left out, and only a few sorts of loss were searched. A form that has given off a by-product is assumed not to return, though on a hydroxylated oxide it might, by taking a neighbouring OH's proton.", "the_inhibitor's_fate": {"Ru(0001)": {"note": "These leave out a possible way of decomposing, which wasn't searched.", "r²SCAN+rVV10": ["thins or decomposes", "thins or decomposes", "thins or decomposes"], "rev-vdW-DF2": ["thins or decomposes", "thins or decomposes", "thins or decomposes"], "optB88-vdW": ["thins or decomposes", "thins or decomposes", "thins or decomposes"]}, "SiO₂": {"r²SCAN+rVV10": ["stays", "stays", "stays"], "rev-vdW-DF2": ["stays", "stays", "stays"], "optB88-vdW": ["stays", "stays", "stays"], "HSE06-D3(BJ)": ["stays", "stays", "stays"], "ωB97M-V": ["stays", "stays", "stays"]}}, "log10_of_the_precursor's_uptake_on_Ru(0001)_over_that_on_SiO₂": {"without the inhibitor": {"r²SCAN+rVV10": ["0.0 to 4.4", "0.2 to 7.4", "0.9 to 8.5"], "rev-vdW-DF2": ["0.5 to 6.6", "1.4 to 9.2", "2.1 to 9.3"], "optB88-vdW": [0.9, "0.0 to 4.6", "0.0 to 5.8"], "spread": [5.7, 4.6, 3.5]}}, "at_250_C": {"the inhibitor": "By r²SCAN+rVV10, on Ru(0001) the inhibitor thins or decomposes, and on SiO₂ it stays. On Ru(0001) heat breaks up a better-held molecule of the layer in very roughly 10^-11 s (C₆H₁₇N₂Si* → CH₂* + C₅H₁₅N₂Si*, -0.6 eV), though its fragments may rejoin. What that leaves can differ from the calculated gap. On Ru(0001) H₂ removes a better-held molecule of the layer in about 10^-2 s (C₆H₁₇N₂Si* + H₂ → SiMe₂(NMe₂)₂ + H*, +0.6 eV), which may only thin it, as it's crowded. What that leaves can differ from the calculated gap. On SiO₂ one more molecule would still lower the free energy, by up to 0.5 eV, so a real layer may be denser, and may block better. On SiO₂ each of its molecules keeps a reactive group on its Si, whose further reactions are left out.", "without the inhibitor": "By r²SCAN+rVV10, on Ru(0001) the precursor binds by 3.4 eV and stays, and is assumed to be taken up at every collision, which is an upper limit, as any barrier on its way in is left out. On Ru(0001) its bound state already has a bond far longer than in the gas, and so is partly reacted. On SiO₂ the precursor is taken up by reacting (O–H* + Ru(PhEt)(Et-chd) → O–Ru(PhEt)(Et-chd·H)*), at very roughly 10^-3 s⁻¹, or at very roughly 10^4 s⁻¹ if that product, which can fall back, is used up at once. On SiO₂ the top is approximate, so the rate is rough. On SiO₂ part of that reaction's way has no calculated top, so the rate may be too high. On SiO₂ that reaction may have an easier way than the one that is given, so the rate may be too low. Its calculated uptake is left undecided between the two by r²SCAN+rVV10 and optB88-vdW, but at least tenfold faster on Ru(0001) by rev-vdW-DF2."}}, "run_times": {"about": "Measured hours of all the calculations that this pair draws on, most of which other records share. A card is a GPU.", "programs": ["dft", "dft", "PET-MAD-S 1.6.0", "dft-python", "simple-dftd3 1.7"], "r²SCAN+rVV10": {"core_hours": 2086.36, "card_hours": 0.61}, "rev-vdW-DF2": {"core_hours": 200.39}, "optB88-vdW": {"core_hours": 203.87}, "HSE06-D3(BJ)": {"core_hours": 17.36, "card_hours": 0.24}, "ωB97M-V": {"core_hours": 26.1, "card_hours": 0.47}, "searches, and other runs": {"core_hours": 882.98, "card_hours": 0.34}}}